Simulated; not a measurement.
{"material": "amorphous SiO₂/largely crystalline HfO₂ with an oxide layer of 75% Zr and 25% Y", "family": "dipole layers between amorphous silica and largely crystalline hafnia", "design": {"dopant": "Y", "codopant": "Zr", "share": 75}, "added_cations_1e14_per_cm2": {"Y": 1.81, "Zr": 5.44}, "method": "Learned potentials made this structure. NEP89 quenched the two films, and PET-MAD relaxed them, and then, with every mass set to 25 u, melted the middle of the stack at 5000 K, held it at 3200 K for 4.5 ps, cooled it to 1400 K in 9 ps and then to 100 K, and relaxed it. r²SCAN at 500 eV (PAW, Γ point, dipole correction) then relaxed it for up to 12 steps, towards 0.12 eV/Å. Atoms tagged 0 stayed where the potentials put them, and those tagged 2 moved as one body. The undoped stacks' and crystalline oxides' values were calculated beforehand in the DFT code, with the same PAW files. A threshold shift is the vacuum step of a blank, which is the same stack with a layer of HfO₂, less this stack's.", "check_against_measurements": "This method missed its check: for six elements, differences between mean shifts were 0.32 V off, where 0.25 was allowed and predicting no change gives 0.44. That supports a large change's direction, and not its size. The other quantities are unchecked. Measured with Y alone, in other stacks: −0.14 V for 0.1 nm of its oxide, and −0.22 V for 0.7 nm (Zheng et al., IEEE Transactions on Electron Devices, 2022). No measured shift was compared for Zr.", "limits": "There is no silicon channel, gate metal or fixed charge, and the layer was put at the interface by hand. The potentials have no explicit long-range electrostatics. PET-MAD's energies favour large dipoles more than r²SCAN's do, so it probably exaggerates differences between layers. The slab's free faces can set its gap. The melt's height is fixed by an assumed volume for each oxide, which the added thickness mostly repeats.", "note": "This is one small glass. Its step scatters from glass to glass by 0.6 to 1.2 V, depending on the layer, so only the mean of many is a prediction. A state's shares are as the DFT code divides it among the atoms, and another division would give other shares.", "zero_of_the_shifts": "The blank only adds HfO₂ to HfO₂, which should shift nothing, yet its vacuum step lies 0.26 ± 0.05 V from that of the stack with no layer, for an unknown cause. So the zero of these shifts is unsure by about that much, and those from the blank were mostly more negative than the measured ones. This layer's mean shift is negative from the blank and positive from the stack with no layer, so the calculation doesn't show which way it moves a threshold.", "threshold_shift_of_all_cells_V": {"mean": -0.12, "standard_error": 0.061, "cells": 127, "mean_from_the_stack_with_no_layer": 0.141}, "r2SCAN": {"vacuum_step_hafnia_less_silica_eV": -1.143, "slab_gap_eV": 4.016, "highest_filled_state_shares": {"O": 0.94, "Si": 0.0, "Hf": 0.02, "Zr": 0.02, "Y": 0.02}, "lowest_empty_state_shares": {"O": 0.46, "Si": 0.0, "Hf": 0.52, "Zr": 0.01, "Y": 0.0}, "threshold_shift_V": -0.856, "largest_force_left_eV_per_angstrom": 0.595, "dopants": {"Y": {"effective_coordination_number": 5.34, "oxygen_bond_angstrom": 2.242, "share_of_its_oxygens_on_Si": 0.33, "share_of_its_oxygens_on_Hf": 0.33}, "Zr": {"effective_coordination_number": 5.08, "oxygen_bond_angstrom": 2.074, "share_of_its_oxygens_on_Si": 0.21, "share_of_its_oxygens_on_Hf": 0.68}}, "Si_O_Si_bridges": 43, "oxygens_on_one_Si": 10, "O_O_bonds": 0}, "HSE06_on_that_structure": {"vacuum_step_hafnia_less_silica_eV": -1.274, "slab_gap_eV": 5.015}, "structure_from_the_learned_potentials": {"cell_angstrom": [10.5, 10.5, 29.0], "elements": "O O O O Si O O Si O O O Si O O Si O O Si O O O O O O O O O O Si O Si O Si O O Si O Si O O O O Si O Si O O Si O O Si Si Si O O Si O O O O O Si Si O Si Si O Si Si Si O O O O O O O O O O O Hf Hf O Hf Hf O O O O O O O O O O O O O Hf O Hf O Hf O O O Hf O O O O Hf O O O O O Hf O Hf O Hf Hf Hf Hf Hf Hf Hf Hf O O O Hf Hf O O Hf O O O Hf O Hf Zr Y O O Zr O O O O O Zr O Y Zr O O O O O O Zr Zr O", "tags": "10111101010011110011001101001001100010001001010101010111000000010100100111211111222121211122212122222212121112221111221211211111212212222222111211111111111111111111111", "positions_angstrom": [[0.933, 1.778, 9.883], [8.316, 8.392, 5.328], [4.184, 4.874, 9.361], [1.505, 10.071, 12.315], [0.582, 3.184, 10.612], [4.457, 3.611, 11.692], [6.318, 6.711, 5.149], [3.696, 3.583, 10.241], [1.421, 1.264, 5.403], [6.367, 0.746, 10.107], [6.534, 1.057, 5.828], [5.37, 5.598, 5.841], [4.138, 9.906, 10.151], [8.975, 1.982, 14.329], [8.986, 7.668, 10.693], [0.022, 3.076, 12.128], [9.181, 1.003, 5.469], [1.27, 0.757, 8.7], [8.799, 0.862, 11.393], [7.003, 2.714, 11.618], [0.269, 9.429, 5.604], [5.67, 9.144, 5.636], [6.4, 5.369, 11.627], [3.637, 7.503, 8.997], [2.613, 5.385, 7.444], [6.117, 7.344, 13.634], [7.86, 4.992, 8.005], [8.038, 2.604, 7.186], [6.347, 6.916, 12.072], [3.978, 0.631, 5.604], [2.709, 4.539, 6.06], [9.096, 6.258, 9.906], [3.966, 8.306, 10.37], [3.137, 3.019, 6.357], [5.168, 0.045, 7.901], [8.206, 8.943, 8.228], [1.301, 9.84, 9.562], [0.126, 0.5, 5.987], [1.202, 4.577, 5.468], [2.591, 0.856, 7.773], [2.092, 3.848, 10.505], [9.595, 8.329, 7.65], [6.825, 8.054, 5.911], [6.523, 3.877, 13.708], [2.78, 1.459, 6.272], [4.138, 2.105, 9.591], [8.992, 4.563, 5.666], [5.961, 3.88, 12.22], [10.44, 6.802, 5.675], [6.651, 0.073, 12.688], [10.389, 5.257, 6.148], [1.304, 9.104, 11.036], [3.793, 6.082, 8.285], [10.424, 8.213, 11.176], [9.79, 3.788, 9.808], [7.23, 1.03, 11.459], [3.939, 5.173, 5.172], [8.042, 10.459, 7.663], [7.034, 8.044, 7.54], [0.086, 0.824, 7.599], [4.993, 6.322, 7.242], [9.786, 8.22, 6.034], [7.77, 4.099, 6.656], [8.227, 8.798, 9.807], [9.235, 4.966, 8.875], [4.92, 0.635, 9.412], [6.305, 4.276, 5.997], [5.329, 0.082, 6.278], [3.346, 4.97, 15.986], [7.97, 1.132, 6.551], [10.423, 5.112, 7.783], [2.597, 8.103, 11.215], [5.539, 0.914, 17.804], [10.219, 7.188, 20.16], [5.705, 7.089, 23.796], [7.231, 6.48, 19.312], [4.499, 6.977, 20.167], [9.229, 9.87, 13.976], [0.627, 3.202, 16.112], [3.32, 7.951, 15.671], [8.468, 1.838, 22.034], [1.748, 8.834, 23.423], [4.334, 0.086, 22.324], [0.906, 8.864, 15.346], [9.582, 3.588, 22.323], [0.494, 9.104, 19.617], [5.746, 5.332, 21.84], [1.824, 5.589, 16.076], [0.712, 2.994, 19.197], [5.148, 8.792, 18.164], [8.147, 7.084, 23.849], [2.895, 0.085, 23.847], [3.219, 5.336, 22.035], [2.1, 5.433, 19.087], [0.454, 7.087, 23.795], [3.809, 3.39, 20.248], [5.705, 3.585, 23.798], [0.498, 8.834, 21.838], [2.896, 3.585, 23.851], [1.747, 5.335, 23.423], [8.147, 0.085, 23.847], [7.0, 8.834, 23.424], [4.167, 5.771, 17.244], [1.748, 1.833, 23.423], [2.178, 8.495, 18.389], [0.496, 5.336, 21.837], [3.117, 1.705, 18.397], [4.074, 5.276, 19.2], [10.088, 6.76, 16.305], [3.218, 1.837, 22.034], [8.47, 8.835, 22.034], [8.467, 5.336, 22.033], [3.529, 10.101, 18.395], [8.676, 3.418, 17.477], [4.589, 0.218, 20.183], [7.467, 2.234, 19.452], [8.146, 3.587, 23.85], [5.746, 1.827, 21.841], [8.548, 7.396, 17.552], [0.495, 1.826, 21.839], [6.711, 9.965, 17.124], [9.733, 0.169, 20.07], [6.998, 1.834, 23.425], [6.181, 8.096, 19.766], [5.19, 7.108, 15.59], [7.741, 4.378, 18.98], [2.124, 1.991, 20.08], [1.489, 7.538, 16.663], [4.333, 3.587, 22.327], [0.284, 5.241, 19.738], [2.896, 7.085, 23.848], [5.746, 8.833, 21.84], [6.894, 6.772, 16.596], [9.584, 0.086, 22.322], [6.999, 5.335, 23.425], [3.218, 8.835, 22.034], [0.455, 3.587, 23.793], [4.334, 7.087, 22.324], [5.706, 0.086, 23.796], [0.455, 0.086, 23.795], [9.413, 5.571, 18.269], [9.391, 1.743, 18.626], [8.249, 8.924, 16.004], [9.584, 7.086, 22.322], [7.39, 9.175, 13.937], [2.656, 9.728, 14.499], [5.855, 9.311, 15.337], [9.245, 3.871, 20.255], [9.947, 10.215, 16.023], [1.196, 0.866, 14.84], [3.356, 3.381, 16.127], [1.983, 10.494, 19.935], [7.898, 7.56, 11.956], [0.425, 0.874, 17.503], [8.548, 3.484, 13.344], [5.262, 7.694, 11.141], [10.371, 0.921, 12.903], [2.041, 1.892, 16.5], [10.201, 8.787, 17.763], [8.391, 0.666, 17.202], [5.737, 4.066, 18.834], [9.112, 4.902, 14.512], [3.169, 0.074, 16.443], [7.628, 8.974, 18.669], [9.972, 4.687, 16.255], [5.503, 2.015, 19.452], [4.271, 5.538, 14.781]]}, "structure_after_r2SCAN": {"cell_angstrom": [10.5, 10.5, 29.0], "elements": "O O O O Si O O Si O O O Si O O Si O O Si O O O O O O O O O O Si O Si O Si O O Si O Si O O O O Si O Si O O Si O O Si Si Si O O Si O O O O O Si Si O Si Si O Si Si Si O O O O O O O O O O O Hf Hf O Hf Hf O O O O O O O O O O O O O Hf O Hf O Hf O O O Hf O O O O Hf O O O O O Hf O Hf O Hf Hf Hf Hf Hf Hf Hf Hf O O O Hf Hf O O Hf O O O Hf O Hf Zr Y O O Zr O O O O O Zr O Y Zr O O O O O O Zr Zr O", "tags": "10111101010011110011001101001001100010001001010101010111000000010100100111211111222121211122212122222212121112221111221211211111212212222222111211111111111111111111111", "positions_angstrom": [[0.944, 1.751, 9.932], [8.316, 8.392, 5.328], [4.16, 4.922, 9.408], [1.538, 10.052, 12.167], [0.561, 3.202, 10.588], [4.523, 3.531, 11.656], [6.318, 6.711, 5.149], [3.675, 3.601, 10.25], [1.421, 1.264, 5.403], [6.356, 1.036, 9.929], [6.534, 1.057, 5.828], [5.37, 5.598, 5.841], [4.178, 9.966, 10.142], [9.076, 1.881, 14.287], [8.978, 7.655, 10.688], [-0.105, 3.147, 12.066], [9.181, 1.003, 5.469], [1.27, 0.757, 8.7], [8.835, 0.977, 11.098], [7.209, 2.979, 11.46], [0.269, 9.429, 5.604], [5.67, 9.144, 5.636], [6.299, 5.437, 11.789], [3.606, 7.564, 8.867], [2.613, 5.385, 7.444], [5.909, 7.672, 13.43], [7.86, 4.992, 8.005], [8.038, 2.604, 7.186], [6.285, 7.019, 11.997], [3.978, 0.631, 5.604], [2.709, 4.539, 6.06], [9.083, 6.23, 9.922], [3.981, 8.346, 10.24], [3.137, 3.019, 6.357], [5.168, 0.045, 7.901], [8.206, 8.943, 8.228], [1.304, 9.808, 9.491], [0.126, 0.5, 5.987], [1.202, 4.577, 5.468], [2.591, 0.856, 7.773], [2.072, 3.859, 10.535], [9.595, 8.329, 7.65], [6.825, 8.054, 5.911], [6.548, 3.646, 13.69], [2.78, 1.459, 6.272], [4.036, 2.145, 9.532], [8.992, 4.563, 5.666], [6.001, 3.888, 12.211], [10.44, 6.802, 5.675], [6.588, 0.462, 12.456], [10.389, 5.257, 6.148], [1.33, 9.033, 10.945], [3.793, 6.082, 8.285], [10.444, 8.168, 11.118], [9.802, 3.741, 9.718], [7.298, 1.291, 11.22], [3.939, 5.173, 5.172], [8.042, 10.459, 7.663], [7.034, 8.044, 7.54], [0.086, 0.824, 7.599], [4.993, 6.322, 7.242], [9.786, 8.22, 6.034], [7.77, 4.099, 6.656], [8.24, 8.802, 9.802], [9.235, 4.966, 8.875], [4.888, 0.72, 9.363], [6.305, 4.276, 5.997], [5.329, 0.082, 6.278], [2.895, 5.692, 15.652], [7.97, 1.132, 6.551], [10.423, 5.112, 7.783], [2.637, 8.07, 11.098], [5.169, 1.653, 17.413], [9.79, 7.926, 19.749], [5.302, 7.851, 23.371], [6.909, 7.19, 18.92], [4.127, 7.733, 19.751], [9.023, 9.927, 13.532], [0.279, 3.863, 15.318], [2.895, 8.545, 15.365], [8.065, 2.6, 21.608], [1.344, 9.597, 22.997], [3.931, 0.848, 21.898], [0.693, 9.947, 15.06], [9.178, 4.35, 21.898], [0.09, 9.825, 19.232], [5.343, 6.094, 21.415], [1.363, 6.306, 15.803], [0.324, 3.769, 18.749], [4.738, 9.503, 17.8], [7.744, 7.846, 23.423], [2.492, 0.848, 23.422], [2.816, 6.098, 21.61], [1.755, 6.147, 18.774], [0.051, 7.85, 23.369], [3.446, 4.142, 19.83], [5.302, 4.347, 23.373], [0.094, 9.596, 21.412], [2.492, 4.347, 23.425], [1.344, 6.097, 22.997], [7.743, 0.847, 23.421], [6.596, 9.596, 22.998], [3.778, 6.486, 16.872], [1.345, 2.595, 22.997], [1.727, 9.229, 18.011], [0.093, 6.098, 21.411], [2.73, 2.434, 17.984], [3.716, 6.01, 18.825], [9.638, 7.569, 15.722], [2.815, 2.599, 21.609], [8.066, 9.597, 21.608], [8.064, 6.099, 21.607], [3.102, 10.83, 18.076], [8.451, 4.128, 16.996], [4.201, 0.984, 19.786], [7.101, 3.012, 18.961], [7.743, 4.349, 23.425], [5.342, 2.59, 21.415], [8.161, 8.072, 17.175], [0.092, 2.589, 21.413], [6.181, 10.63, 16.716], [9.335, 0.906, 19.619], [6.595, 2.596, 22.999], [5.834, 8.804, 19.387], [4.778, 7.698, 15.308], [7.392, 5.09, 18.462], [1.739, 2.769, 19.623], [1.005, 8.402, 16.227], [3.93, 4.349, 21.901], [-0.097, 5.978, 19.322], [2.492, 7.847, 23.423], [5.343, 9.595, 21.415], [6.521, 7.392, 16.263], [9.181, 0.848, 21.896], [6.595, 6.097, 22.999], [2.815, 9.598, 21.608], [0.052, 4.35, 23.367], [3.93, 7.85, 21.898], [5.302, 0.849, 23.371], [0.051, 0.848, 23.369], [9.125, 6.314, 17.781], [8.995, 2.436, 18.145], [7.736, 9.633, 15.642], [9.181, 7.848, 21.896], [7.17, 9.453, 13.623], [2.785, 10.402, 14.199], [5.342, 9.803, 14.912], [8.836, 4.668, 19.819], [9.39, 10.871, 15.64], [1.697, 1.767, 13.989], [2.984, 4.125, 15.867], [1.548, 11.265, 19.532], [7.855, 7.578, 11.909], [-0.005, 1.658, 16.879], [8.627, 3.54, 13.35], [5.322, 7.702, 10.884], [10.412, 0.897, 12.613], [1.719, 2.56, 15.865], [9.78, 9.454, 17.376], [7.907, 1.314, 16.868], [5.38, 4.814, 18.403], [8.838, 5.292, 14.089], [2.912, 0.75, 16.159], [7.196, 9.666, 18.227], [9.804, 5.438, 15.812], [5.116, 2.777, 19.024], [3.795, 6.198, 14.402]]}, "run_times": ["melt and quench of 2 cells with the learned potential PET-MAD, 64 runs (167 atoms): 2,131 to 6,857 s each on 4 vCPUs (AMD EPYC, Intel Xeon).", "r²SCAN relaxation, 127 runs (167 atoms): 118 to 1,053 s each on 16 vCPUs (AMD EPYC, Intel Xeon).", "HSE06 single point, 4 runs (167 atoms): 379 to 1,100 s each on 16 vCPUs (AMD EPYC)."]}